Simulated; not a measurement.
{"molecule": "ZrFCl", "what": "The cross section and rate for the ionisation of chlorofluorozirconium by electrons, with its polarisability, in the gas", "formula": "ClFZr", "about": "Each species is calculated as one molecule in vacuum, in its lowest form found. Molecules are chosen to fill series, and some have never been made.", "series": ["The ions of MFCl, in the gas", "The ions of ZrClX, in the gas", "The ions of ZrFX, in the gas", "The ions of ZrFₙCl, in the gas", "The ions of ZrF₂₋ₙClₙ, in the gas", "The ions of ZrFClₙ, in the gas"], "method": {"structure": "The lowest form found of the neutral, a triplet, from starts that the learned potential OrbMol-v2 proposed. It was relaxed in ωB97X-D3(BJ), in PySCF.", "cross_section": "The binary-encounter-Bethe (BEB) model of Kim and Rudd (Phys. Rev. A 50, 3954), a formula with no fitted constant, on the binding and kinetic energies of Hartree–Fock orbitals from PySCF 2.15.1. Those are in def2-TZVP. The level with the largest share (99%) of the orbital that ωB97X-D3(BJ)'s ion lacks is moved to ωB97M-V's vertical ionisation energy, as is any that lies above that, and the others keep Hartree–Fock's energies, which are often too deep. The rates depend strongly on those levels, so they're rougher than the peak. It's the total over all the ions that a collision gives, but leaves out excitation followed by autoionisation. Orbitals of like energies are listed together. Atoms beyond Ne have that basis uncontracted, and SBKJC core potentials, after Huo and Kim (Chem. Phys. Lett. 319, 576). Ionisation from those cores is left out.", "on_G₀W₀'s_levels": "The same sum, on ωB97X-D3(BJ)'s orbitals in that basis, with their binding energies from PySCF's G₀W₀ (density-fitted, by analytic continuation), and with no level moved. Each estimates a band of the photoelectron spectrum, without spin–orbit coupling, though beyond about 20 eV a real band often breaks up into satellites. Levels that DFT puts deeper than 40 eV only keep DFT's energies, and are marked so. A level's make-up is Löwdin's, in the free atoms' orbitals. Each spin has levels of its own, which only roughly stand for the ion's multiplets.", "dipole_and_polarisability": "ωB97M-V without its VV10 term, in PySCF, with all electrons in x2c-TZVPPall and diffuse functions. The polarisability is the electronic part alone, from the dipole in small static fields."}, "checks_against_measurements": ["On 1 measured peak cross section of a transition metal's compound, BEB on Hartree–Fock's levels is off by 0.30 Å² (2.0%), but that is too few to judge. BEB on G₀W₀'s levels is off by 9.7%.", "The rates, and the cross sections away from the peak, aren't checked.", "On 23 measured first photoelectron bands of transition metals' compounds (mostly closed shells), G₀W₀ is off by a mean of 0.25 eV (2.6%) and at most 0.7 eV, which passes the limit of 5% that was set beforehand. Their deeper levels aren't checked.", "On 16 measured polarisabilities (of hydrides, halides, three metallocenes and OsO4), ωB97M-V is off by a mean of 0.31 Å³ (3.6%), which passes the limit of 6% that was set beforehand, as do its trends. It had no case like this one, so this counts as unchecked."], "doubts": ["Some of these results are doubtful; see the notes after them."], "vertical_ionisation_energy_eV": {"ωB97M-V": 7.29, "PBE0-D3(BJ)": 7.44, "r²SCAN-D4": 7.46, "B2GP-PLYP-D3(BJ)": 7.39, "CCSD(T)": 7.42}, "Hartree–Fock_orbitals_[binding_eV,kinetic_eV,electrons]": [[7.7, 17.8, 1], [9.5, 38.7, 1, "moved to the ionisation energy"], [12.6, 22.4, 4], [13.4, 27.5, 2], [16.9, 78.9, 4], [17.5, 81.4, 2], [28.7, 16.1, 2], [39.2, 78.0, 1], [39.7, 87.3, 1], [40.7, 42.1, 2], [43.0, 40.5, 2], [43.9, 68.8, 1], [44.5, 60.1, 1], [68.6, 27.8, 1], [70.1, 27.5, 1], [714.4, 1013.4, 2]], "BEB_cross_section_Å²": {"8 eV": 0.142, "10 eV": 0.75, "12 eV": 1.28, "15 eV": 2.43, "20 eV": 4.38, "30 eV": 6.83, "50 eV": 8.63, "70 eV": 8.99, "100 eV": 8.71, "200 eV": 6.95, "500 eV": 4.14, "1000 eV": 2.52}, "its_peak": {"eV": 72, "Å²": 8.99}, "BEB_rate_coefficient_for_Maxwellian_electrons_m³_per_s": {"kT = 2 eV": {"value": 7.8e-16, "with_the_methods'_highest_and_lowest_ionisation_energies": [7.4e-16, 7.8e-16]}, "kT = 3 eV": {"value": 4e-15, "with_the_methods'_highest_and_lowest_ionisation_energies": [3.9e-15, 4e-15]}, "kT = 5 eV": {"value": 1.9e-14, "with_the_methods'_highest_and_lowest_ionisation_energies": [1.8e-14, 1.9e-14]}, "kT = 10 eV": {"value": 7.5e-14, "with_the_methods'_highest_and_lowest_ionisation_energies": [7.5e-14, 7.5e-14]}}, "on_G₀W₀'s_levels": {"G₀W₀_levels_[binding_eV,kinetic_eV,electrons,make-up]": [[7.5, 19.8, 1, "58% Zr 5s, 35% Zr 4d"], [7.8, 38.2, 1, "90% Zr 4d"], [11.9, 23.3, 4, "91% Cl 3p"], [12.6, 30.1, 2, "84% Cl 3p"], [14.8, 78.9, 4, "90% F 2p"], [15.3, 80.2, 2, "84% F 2p"], [24.2, 16.1, 2, "90% Cl 3s"], [34.5, 101.1, 2, "76% F 2s"], [37.1, 41.4, 2, "100% Zr 4p"], [38.3, 40.7, 2, "100% Zr 4p"], [39.0, 47.7, 2, "80% Zr 4p"], [61.3, 27.8, 2, "99% Zr 4s", "DFT's"], [673.1, 1012.9, 2, "100% F 1s", "DFT's"]], "BEB_cross_section_Å²": {"8 eV": 0.109, "10 eV": 0.682, "12 eV": 1.2, "15 eV": 2.61, "20 eV": 4.86, "30 eV": 7.54, "50 eV": 9.54, "70 eV": 9.93, "100 eV": 9.6, "200 eV": 7.64, "500 eV": 4.53, "1000 eV": 2.76}, "its_peak": {"eV": 71, "Å²": 9.93}, "BEB_rate_coefficient_for_Maxwellian_electrons_m³_per_s": {"kT = 2 eV": 7.5e-16, "kT = 3 eV": 4.1e-15, "kT = 5 eV": 2e-14, "kT = 10 eV": 8.3e-14}, "agreement": "Its first level, at 7.47 eV, is 2% above ωB97M-V's vertical ionisation energy. Its peak is 10% above that on Hartree–Fock's levels, and its rate at kT = 3 eV is 3% above theirs."}, "in_ωB97M-V": {"dipole_moment_D": 2.14, "mean_polarisability_Å³": 12.8}, "atoms_in_ωB97X-D3(BJ)_Å": "Zr 0.000 0.000 0.000; F -0.624 0.502 1.739; Cl 1.233 -1.790 -0.916", "notes_on_the_results": {"doubts": ["The lowest state of ZrFCl⁺ at the neutral's structure differs from the neutral's by more than one electron's orbital, so a spectrum's first strong band may be another's."]}, "run_times": ["ωB97X-D3(BJ) relaxations of a neutral species, with its vibrations, and its single points in four functionals and with spin–orbit coupling, and its ions at that structure, its Hartree–Fock orbitals and its dipole in small fields, in PySCF (3 atoms): 485 s on 4 vCPUs (AMD EPYC).", "ωB97X-D3(BJ) single points of a neutral and its cation, with the neutral's Hartree–Fock orbitals and G0W0 levels, in PySCF (3 atoms): 62 s on 4 vCPUs (Intel Xeon)."]}